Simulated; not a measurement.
{"formula": "Ca5FeSi6O18", "space_group": "P-1", "property": "lattice thermal conductivity", "of": {"temperature_K": 300}, "method": {"name": "the phonons' Boltzmann equation with three-phonon, four-phonon and isotope scattering but none by spins, and wave-like tunnelling between branches, on forces from r²SCAN+U", "program": "The DFT code, phono3py 4.13 and FourPhonon 1.3, with our own scripts for the force constants", "known_error": "In our test of r²SCAN near 300 K on 44 crystals that are bonded in three dimensions, it lay typically 13% above single crystals' measured values and 50% above polycrystals', and one in ten was off by a factor of 2. None of those was a metal or a magnet, or held hydrogen."}, "notes": ["The crystal is taken as perfectly ordered, and any mixing of its elements on one kind of site, as in a solid solution, would usually lower the conductivity, and greatly if their masses differ widely.", "The conductivity is a mean over directions, for the perfect lattice as it is at 0 K, whether or not that survives to this temperature.", "The force constants were fitted to the forces in 142 randomly displaced supercells, with Born charges found by perturbation theory with PBEsol+U, on the crystal as relaxed in that, with a U of 3.5 eV on Fe.", "The forces are those of the ferromagnetic state that was calculated, at 0 K. Heat that the spins carry is left out, and so is their scattering of phonons. That scattering would lower the lattice's part, above all where the spins are disordered. In our test at 300 K, MnF₂, MnO and MnTe, and NiO and Fe₂O₃ with a U, came out at 0.7 to 1.4 times their measured conductivities, but Cr₂O₃ at 3.4 times.", "The strongest bonds set the cubic forces' share, which says little of a loosely held atom.", "The carriers' medians are weighted by the heat that each mode carries, and that of the free path needn't be the product of the other two. These medians follow whichever modes still carry the heat, so more scattering can raise them.", "Branches are counted from the lowest at each wavevector.", "The phonons' mesh has 175 wavevectors, and a listed mode's share of the heat is that of all its equivalent wavevectors together. The modes nearest Γ also stand for the longer waves that the mesh misses, so their shares, and those of the lowest frequencies, depend on the mesh.", "Tunnelling between branches is in the conductivity, and is left out of the shares of the heat and of the medians.", "The grains' walls are taken to scatter every phonon. The values by axis within one grain have the bulk crystal's tunnelling.", "An element's sites are numbered in the order in which the structure lists them.", "The heat capacity and the diffusivity too are the vibrations' alone.", "Wavevectors q are in the reciprocal axes of the conventional cell.", "The remaining notes are on the crystal's structure and ground state.", "In our tests on oxides, the gap in r²SCAN with a U missed measured ones by 0.5 eV on average, and was about as often too wide as too narrow.", "r²SCAN+U can choose the wrong magnetic order, or give one to a crystal that really has none."], "caution": "The crystal's structure or ground state is in some doubt; see the notes after the results.", "structure": {"cell": {"a": 7.253, "b": 7.854, "c": 7.865, "alpha": 88.86, "beta": 62.75, "gamma": 76.49}, "sites": [["Ca", "1a", 0, 0, 0], ["Ca", "2i", 0.2051, 0.7012, 0.2544], ["Ca", "2i", 0.3087, 0.3003, 0.7491], ["Fe", "1d", 0.5, 0, 0], ["Si", "2i", 0.0335, 0.3104, 0.2268], ["Si", "2i", 0.2494, 0.1026, 0.4546], ["Si", "2i", 0.4109, 0.6936, 0.7633], ["O", "2i", 0.0221, 0.5146, 0.2114], ["O", "2i", 0.0619, 0.2365, 0.4134], ["O", "2i", 0.1319, 0.0997, 0.6846], ["O", "2i", 0.1934, 0.7268, 0.7391], ["O", "2i", 0.2143, 0.1808, 0.0368], ["O", "2i", 0.3423, 0.8112, 0.9589], ["O", "2i", 0.3622, 0.9275, 0.307], ["O", "2i", 0.4245, 0.2207, 0.4201], ["O", "2i", 0.4938, 0.5126, 0.2473]], "relaxed_in": "r²SCAN+U (U = 2.5 eV on Fe)", "starting_structure": "a calculated one from the Open Quantum Materials Database"}, "values": {"conductivity_W_per_m_K": 3.3, "conductivity_by_axis_W_per_m_K": {"a": 4.3, "b": 2.9, "c": 3.1}, "principal_conductivities_W_per_m_K": [2.7, 3.0, 4.3], "isotopically_pure_conductivity_W_per_m_K": 3.3, "conductivity_in_100_nm_grains_W_per_m_K": 2.6, "conductivity_by_axis_within_one_100_nm_grain_W_per_m_K": {"a": 3.5, "b": 2.2, "c": 2.4}, "frequency_below_which_heat_is_carried_in_100_nm_grains_cm-1": {"50%": 75, "90%": 401}, "percent_of_heat_by_the_lowest_three_branches_in_100_nm_grains": 63, "lattice_thermal_diffusivity_mm2_per_s": 1.5, "isochoric_heat_capacity_MJ_per_m3_K": 2.2, "heat_carriers": {"median_free_path_nm": 29, "median_speed_km_per_s": 3.9, "median_lifetime_ps": 7.0, "percent_of_heat_capacity_that_carries_half_the_heat": 0.48}, "frequency_below_which_heat_is_carried_cm-1": {"50%": 65, "90%": 279}, "percent_of_heat_by_frequency_cm-1": {"0 to 50": 28, "50 to 100": 45, "100 to 150": 8, "150 to 200": 5, "200 to 250": 3, "250 to 300": 2, "300 to 350": 1, "350 to 400": 1, "400 to 450": 1, "450 to 500": 2, "over 500": 5}, "percent_of_heat_by_branch": {"1": 27, "2": 27, "3": 18, "4": 1, "5": 1, "6": 1, "7 to 90": 24}, "modes_that_carry_the_most_heat": [{"branch": 3, "at": "q = (1/7, 0, 0)", "equivalent_wavevectors": 2, "frequency_cm-1": 62, "speed_km_per_s": 8.0, "lifetime_ps": 9.9, "percent_of_heat": 4.5}, {"branch": 3, "at": "q = (1/7, 0, 1/5)", "equivalent_wavevectors": 2, "frequency_cm-1": 66, "speed_km_per_s": 7.0, "lifetime_ps": 8.6, "percent_of_heat": 3.7}, {"branch": 1, "at": "q = (1/7, 0, 0)", "equivalent_wavevectors": 2, "frequency_cm-1": 33, "speed_km_per_s": 4.5, "lifetime_ps": 23, "percent_of_heat": 3.4}, {"branch": 3, "at": "q = (0, 1/5, 0)", "equivalent_wavevectors": 2, "frequency_cm-1": 65, "speed_km_per_s": 6.7, "lifetime_ps": 8.0, "percent_of_heat": 3.2}, {"branch": 2, "at": "q = (0, 0, 1/5)", "equivalent_wavevectors": 2, "frequency_cm-1": 36, "speed_km_per_s": 3.5, "lifetime_ps": 30, "percent_of_heat": 3.2}, {"branch": 2, "at": "q = (1/7, 1/5, 0)", "equivalent_wavevectors": 2, "frequency_cm-1": 43, "speed_km_per_s": 4.1, "lifetime_ps": 22, "percent_of_heat": 3.1}, {"branch": 1, "at": "q = (0, 0, 1/5)", "equivalent_wavevectors": 2, "frequency_cm-1": 32, "speed_km_per_s": 3.9, "lifetime_ps": 18, "percent_of_heat": 2.4}, {"branch": 2, "at": "q = (1/7, 0, 0)", "equivalent_wavevectors": 2, "frequency_cm-1": 34, "speed_km_per_s": 4.3, "lifetime_ps": 16, "percent_of_heat": 2.2}], "heat_capacity_weighted_anharmonic_linewidth_percent_of_frequency": 3.0, "cubic_forces_at_classical_thermal_displacements_percent_of_harmonic": 14, "four_phonon_percent_of_heat_carrying_phonons_scattering": 11, "tunnelling_percent_of_conductivity": 21}, "ground_state": {"method": "r²SCAN+U", "program": "dft", "energy_above_hull_meV_per_atom": 1, "magnetic_order": "ferromagnetic", "kind_of_order_is_decided_in_this_method": false}, "notes_on_the_results": {"notes": ["The direction of the lowest principal value lies 39° from b.", "The conductivity would be 11% higher without four-phonon scattering, and unchanged in the relaxation-time approximation.", "Our own correction for the longest sound waves, which phono3py's mesh samples poorly, gives 16% of the conductivity.", "Tunnelling isn't calculated again for the mean values without four-phonon scattering, with one isotope of each element and in grains, but is held at 0.69 W/(m K).", "By the fitted force constants, the lowest optical mode at Γ is 96 cm⁻¹, with 60% of its kinetic energy on O (16% on O1 and 14% on O2), 21% on Ca (13% on Ca3) and 20% on Si; and the lowest mode of the waves that double the cell, at q = (0, 1/2, 0), is 43 cm⁻¹, with 38% of its kinetic energy on O, 35% on Ca (17% on Ca3 and 13% on Ca2) and 18% on Si.", "A separate calculation of its harmonic spectrum, by frozen waves, found no imaginary mode at its own wavevectors.", "The remaining notes are on the crystal's structure and ground state.", "The magnetic order is undecided, since the lowest states are too close to rank with confidence. The spins lie 7.3 Å or more apart and hardly couple, so they would be paramagnetic at all but the lowest temperatures."]}, "run_times": {"this_property": ["Drawing of randomly displaced supercells: 7 s on 4 vCPUs (AMD EPYC).", "r²SCAN+U single point, 146 runs (spin-polarised): from 22 s (90 atoms, 2 k-points) to 4.1 min (150 atoms, 4 k-points) on 16 vCPUs (AMD EPYC), summing to 2.8 h.", "PBEsol+U single point, 3 runs (30 atoms, spin-polarised): from 10 s (36 k-points) to 36 s (120 k-points) on 16 vCPUs (AMD EPYC), summing to 62 s.", "PBEsol+U search for the lowest filling of the orbitals (30 atoms, 8 k-points, spin-polarised, light settings): 27 s on 4 vCPUs (AMD EPYC).", "PBEsol+U relaxation (30 atoms, 36 k-points, spin-polarised, 6 steps): 29 s on 16 vCPUs (AMD EPYC).", "PBEsol+U single point with band energies, 2 runs (30 atoms, 120 k-points, spin-polarised): 39 s (bands at 30 k-points) and 1.9 min (bands at 132 k-points) on 16 vCPUs (AMD EPYC).", "PBEsol+U DFPT permittivity and Born charges with their ground state (30 atoms, 36 k-points, spin-polarised): 4.5 min on 16 vCPUs (AMD EPYC).", "phono3py and FourPhonon, phonon Boltzmann transport with three-phonon scattering and randomly sampled four-phonon processes, after a fit of force constants to given forces (30 atoms, 175 three-phonon q-points): 24 min on 32 vCPUs (AMD EPYC).", "Together these used 60 vCPU-hours."]}}